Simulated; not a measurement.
{"formula": "Gd2MnCrO6", "space_group": "P2_1/c", "property": "electric field gradients and quadrupole couplings", "method": {"name": "r²SCAN+U (U = 1.7 eV on Mn and 1 eV on Cr)", "program": "dft", "known_error": "In our tests on 74 crystals, none a known magnet or with a U, 83 quadrupole couplings lay typically 10% from the measured ones, but small ones can be far off, and in four salts with nearly degenerate d orbitals Fe's Mössbauer splittings were mostly 1.6 to 3 times too large."}, "notes": ["The gradients are for atoms at rest. Vzz is the tensor's principal value of largest size. A coupling is the size of eQVzz/h, for the isotope's tabulated quadrupole moment Q (Stone, IAEA, INDC(NDS)-0833, 2021). A site's number counts its element's sites in the structure's order.", "Spin–orbit coupling is left out, which can move the gradients at and beside Gd. In our tests it moved some heavy elements' by next to nothing, and Bi's in Bi₂Se₃ by over half.", "The gradient at Gd is less sure than the known error says: in our tests on three metals, Gd's was 0.4 to 1.6 times the measured one.", "The gradients are those of the magnetic state, whose order, uneven filling of the orbitals or slight distortion can give a site a gradient or an asymmetry that the structure's symmetry forbids. Where it makes a site's atoms differ, the largest is given. An NQR line leaves out the hyperfine field of that order, which would split it.", "The remaining notes are on the crystal's structure and ground state.", "In our tests on oxides, the gap in r²SCAN with a U missed measured ones by 0.5 eV on average, and was about as often too wide as too narrow.", "r²SCAN+U can choose the wrong magnetic order, or give one to a crystal that really has none."], "caution": "The crystal's structure or ground state is in some doubt; see the notes after the results.", "values": {"sites": {"Gd": {"Vzz_1e21_V_per_m2": -14.3, "asymmetry": 0.38, "isotope": "155Gd", "quadrupole_coupling_size_MHz": 440, "highest_NQR_line_MHz": 225}, "Cr": {"Vzz_1e21_V_per_m2": -3.38, "asymmetry": 0.27, "isotope": "53Cr", "quadrupole_coupling_size_MHz": 12.3, "highest_NQR_line_MHz": 6.21}, "Mn": {"Vzz_1e21_V_per_m2": 5.58, "asymmetry": 0.55, "Vzz_axis": "towards a neighbouring O", "isotope": "55Mn", "quadrupole_coupling_size_MHz": 44.6, "highest_NQR_line_MHz": 12.7}, "O1": {"Vzz_1e21_V_per_m2": 5.19, "asymmetry": 0.4, "isotope": "17O", "quadrupole_coupling_size_MHz": 3.22, "highest_NQR_line_MHz": 0.937}, "O2": {"Vzz_1e21_V_per_m2": 4.18, "asymmetry": 0.7, "isotope": "17O", "quadrupole_coupling_size_MHz": 2.59, "highest_NQR_line_MHz": 0.719}, "O3": {"Vzz_1e21_V_per_m2": 5.86, "asymmetry": 0.3, "isotope": "17O", "quadrupole_coupling_size_MHz": 3.63, "highest_NQR_line_MHz": 1.07}}}, "structure": {"cell": {"a": 5.377, "b": 5.688, "c": 9.143, "beta": 125.44}, "sites": [["Gd", "4e", 0.233, 0.0672, 0.7496], ["Cr", "2a", 0, 0, 0], ["Mn", "2d", 0.5, 0, 0.5], ["O", "4e", 0.1413, 0.2004, 0.4502], ["O", "4e", 0.2469, 0.6893, 0.4476], ["O", "4e", 0.3564, 0.0327, 0.2556]], "relaxed_in": "r²SCAN+U (U = 1.7 eV on Mn and 1 eV on Cr)", "starting_structure": "a guess, made by putting other elements into a known structure and scaling its cell"}, "ground_state": {"method": "r²SCAN+U", "program": "dft", "energy_above_hull_meV_per_atom": 23, "magnetic_order": "ferrimagnetic"}, "notes_on_the_results": {"notes": ["By Löwdin's projections, Mn's d orbitals hold 5.04 electrons, and dxy + dx²−y² − (dxz + dyz)/2 − dz² is +0.40, with z along the axis of Vzz. These counts move charge from anions to cations, so they compare only between sites with like neighbours, and to about 0.03 electron. A positive imbalance makes Vzz more positive, but uneven p orbitals, which aren't counted, often outweigh it.", "The remaining notes are on the crystal's structure and ground state.", "The electrons with a U may settle in several states, and this is the lowest that a search found in this cell."]}, "run_times": {"this_property": ["r²SCAN+U single point with electric field gradients (20 atoms, 180 k-points, spin-polarised): 74 s on 16 vCPUs (Intel Xeon).", "r²SCAN+U single point (20 atoms, 180 k-points, spin-polarised): 1.7 min on 16 vCPUs (Intel Xeon).", "Together these used 47 vCPU-minutes."]}}